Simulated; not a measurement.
{"step": "WCl6* + Si* → WCl5* + SiCl*", "face": "W(110)", "about": "Part of a network of reactions for the thermal atomic layer deposition of W on itself. The slab was cut from the crystal at rev-vdW-DF2's lattice (a = 3.172 Å), and is 6.7 Å thick, with its lowest 50% of atoms held. In rev-vdW-DF2's tests of this slab with Cl, CO and an adatom, a finer k-mesh than the energies' moved an energy of adsorption by up to 0.04 eV (2.1%), a wider cell (where the site was the same) by 0.010 eV (0.5%), and more held layers by 0.02 eV (0.8%), where the percentages are of those energies' mean size.", "method": "Plane-wave PAW DFT in our DFT code. rev-vdW-DF2 made the structures and vibrations, from starts that learned potentials proposed, and r²SCAN+rVV10, optB88-vdW and RPBE are single points on those structures. optB88-vdW is close kin to rev-vdW-DF2, so their agreement shows little, and RPBE has no dispersion, so it binds large fragments too weakly. A star marks what is adsorbed. Each fragment is alone in its cell on a clean face, where a film that grows is crowded and rough. Energies are electronic, with no zero-point energy unless they say so. The slab is W64, with its lowest 32 atoms held, in a cell of 1.14 nm² by 25 Å, with a dipole correction. Its k-mesh is 3×3 for structures and 3×3 for energies, which are extrapolated from a Gaussian smearing of 0.2 eV. Each energy had a search for lower electronic states. rev-vdW-DF2's also tested for a magnet, and the other methods have spin only where it found one. Wavenumbers are with the slab held still, so by the reduced mass the stretch of a bond to one of its atoms is too low, by up to about half where that atom is much the lighter. Reactants and products are each at their lowest found, and apart, from runs that aren't among those timed here. For a metal complex that any cycle doses, a whole silane, H2, O2, O3 and N2O, that is only among the forms in which it lands from the gas. Atoms count as bonded within 1.22 times the sum of their covalent radii plus 0.1 Å, and hollows of different stacking aren't told apart.", "search": "The learned potential PET-MAD began 36 scans and 80 guesses with the bonds half made, and refined the lowest. Another learned potential climbed from 32 copies of the lowest tops. DFT tried 2 of the lowest paths, and a lower one may exist. Moves between sites and conformers are taken to be faster than the step. One calculator jumped between all these structures, which is the likely cause of any warning on its trajectory's energy.", "known_errors": ["Against 15 barriers of small molecules on Ru, Rh, Ir and NiAl, derived from measurements (three are those of functionals that match molecular beams, one of them RPBE), the mean absolute error was 0.41 eV (46% of the mean size) in rev-vdW-DF2, 0.50 (55%) in r²SCAN+rVV10, 0.35 (39%) in optB88-vdW and 0.16 (18%) in RPBE. On average rev-vdW-DF2 put the 7 from the gas 0.56 eV (77%) too low, the 5 splittings on the surface 0.29 eV (31%) too low and the 3 recombinations 0.28 eV (22%) too high. In rev-vdW-DF2, 29 differences between them of over 0.2 eV (0.87 on average) were 58% off, and 86% had the right sign. So rev-vdW-DF2 missed our pass mark (0.2 eV and 25%, with differences under 50% off and 85% right in sign). RPBE met it. Trends between faces are barely tested. No measured case had a halogen, a precursor or a large ligand, or was on Mo or a silicide.", "In all 26 whole reactions that were checked against tabulated enthalpies (of metal halides, carbonyls and RuO₄), all four methods put the way from the gaseous precursor to the film too far uphill, by a mean 1.6 to 1.9 eV a molecule (47% to 57% of the mean size). Their spread doesn't show this error, and how it's shared among the steps is unknown.", "A random 162 steps were searched again on PET-MAD alone, about three times as hard and from another seed. In rev-vdW-DF2 its top was over 0.1 eV lower (about 14% of a typical barrier) in 24, and that much higher in 11. Only 10 of the lower ones were converged saddles that lead to the products, and those were at most 0.5 eV lower.", "As a test of the program alone, VASP made r²SCAN+rVV10 single points on the same structures for 1099 steps of smaller fragments without spin. Its barriers differed from our DFT code's by a mean 0.004 eV (0.6% of their mean size), and by at most 0.03."], "outcome": "On the lowest proposed path DFT couldn't converge this step's saddle, so the barrier is only an estimate, which may be too high or too low. The top is no stationary point: DFT relaxed it with its reacting coordinates held where PET-MAD's path was highest, and with springs on any other bond within the adsorbate that was about to part. Its distances from the slab were held too, as a first relaxation slid away from that point or was otherwise unsound. ", "reaction_energy_eV": {"rev-vdW-DF2": -3.27, "r²SCAN+rVV10": -3.35, "optB88-vdW": -3.08, "RPBE": -2.88, "range": "0.47 eV, 15% of their mean size (0.27 eV without RPBE)", "signs": "agree"}, "in_rev-vdW-DF2": {"apart": {"WCl6*": "Cl to 2 W (×2); Cl to 1 W", "Si*": "Si to 4 W", "WCl5*": "W to 4 W; Cl to 1 W (×2); Cl to 2 W (×2)", "SiCl*": "Si to 4 W"}, "at_the_top": {"bonds_to_the_slab_Å": {"Cl3–W(s)": [2.56, 2.58, 2.61], "Cl4–W(s)": [2.52, 2.58], "Cl7–W(s)": [2.71], "Si8–W(s)": [2.45, 2.48, 2.72, 2.9]}, "own_bonds_Å": {"W1–Cl2": 2.29, "W1–Cl3": 2.66, "W1–Cl4": 2.6, "W1–Cl5": 2.26, "W1–Cl6": 2.29, "W1–Cl7": 2.38}, "bader_charge_e": -1.56, "bader_charges_e": {"W1": 1.84, "Cl2": -0.46, "Cl3": -0.63, "Cl4": -0.61, "Cl5": -0.43, "Cl6": -0.47, "Cl7": -0.57, "Si8": -0.24}, "work_function_eV": {"clean": 5.02, "with_it": 5.46}, "d_band_centre_of_the_bonded_atoms_when_clean_eV": 0.0, "moment_of_the_cell_μB": 1.8, "largest_move_of_a_slab_atom_Å": 0.14, "wavenumbers_cm-1": "14 28 35 54 61 69 86 100 105 120 138 149 156 165 169 197 236 260 262 266 328 352 359 376", "structure_Å": "W1 0.00 0.00 3.79; Cl2 -0.04 -1.85 5.12; Cl3 1.15 -1.54 1.94; Cl4 0.15 2.03 2.17; Cl5 -1.10 1.38 5.20; Cl6 2.20 0.53 4.08; Cl7 -1.85 -0.87 2.57; Si8 -4.93 0.79 1.81; W(s) 2.54 -0.62 0.00; W(s) 0.71 -3.23 0.00; W(s) -0.25 -0.61 -0.02; W(s) 1.64 1.99 0.07; W(s) -1.13 2.05 0.00; W(s) -2.99 -0.55 0.13; W(s) -5.74 -0.65 0.01; W(s) -6.62 1.99 0.05; W(s) -3.83 2.07 0.00"}}, "notes": ["WCl6* is taken as it lands from the gas, with no full bond from its W to the slab. A form with one may be much lower, and may be the one in which it lands on another face."], "run_times": ["a search for a fragment's poses with the learned potential PET-MAD (71 atoms): 601 s on 16 vCPUs (AMD EPYC).", "a search for a step's saddles with the learned potential PET-MAD (72 atoms): 1,916 s on 16 vCPUs (AMD EPYC).", "a run of our DFT code that needed more memory (72 atoms): 6,829 s on 16 vCPUs (AMD EPYC).", "rev-vdW-DF2 search for a saddle and its ends in our DFT code, with the learned potential PET-MAD choosing the steps (72 atoms): 11,430 s on 32 vCPUs (Intel Xeon).", "rev-vdW-DF2 relaxation of a slab in our DFT code (64 atoms): 78 s on 16 vCPUs (Intel Xeon).", "rev-vdW-DF2 single point on a slab in our DFT code, with a search for lower electronic states, 3 runs (64 to 72 atoms): 122 to 991 s each on 16 vCPUs (AMD EPYC, Intel Xeon).", "r²SCAN+rVV10 single point on a slab in our DFT code, with a search for lower electronic states, 2 runs (64 to 72 atoms): 151 to 1,096 s each on 16 vCPUs (AMD EPYC, Intel Xeon).", "optB88-vdW single point on a slab in our DFT code, with a search for lower electronic states, 2 runs (64 to 72 atoms): 45 to 1,118 s each on 16 vCPUs (AMD EPYC, Intel Xeon).", "RPBE single point on a slab in our DFT code, with a search for lower electronic states, 2 runs (64 to 72 atoms): 29 to 942 s each on 16 vCPUs (AMD EPYC, Intel Xeon).", "searches for saddles and their ends with a learned potential, and not DFT (72 atoms): 39 s on one shared H100.", "rev-vdW-DF2 relaxation of a held top in our DFT code, with the learned potential PET-MAD choosing the steps (72 atoms): 482 s on 16 vCPUs (Intel Xeon).", "rev-vdW-DF2 force constants of an adsorbate by finite differences in our DFT code, 2 runs (72 atoms): 1,137 to 1,332 s each on 16 vCPUs (AMD EPYC)."]}